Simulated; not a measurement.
{"formula": "Mg2TeSe", "space_group": "Cm", "property": "spin–orbit splittings at the band edges", "method": {"name": "r²SCAN with spin–orbit coupling", "program": "dft", "known_error": "In our tests on 11 semiconductors with no atom heavier than tellurium, r²SCAN's split-off energies were typically 5% under the measured ones (in Carrier and Wei, arXiv:cond-mat/0403409), while its gaps are usually too narrow, and its spin splittings have had only one test against measurement (Sakano et al., arXiv:1205.3005)."}, "notes": ["The bands, and so the gap, were made self-consistent with spin–orbit coupling, with no atom moved.", "The remaining notes are on the crystal's structure and ground state.", "The gap in r²SCAN+rVV10 is typically 20 to 30% too narrow, by our tests.", "With spin–orbit coupling a gap in r²SCAN+rVV10 is usually too narrow, so it needn't be nearer the real one than the gap without."], "values": {"r²SCAN_gap_without_the_coupling_eV": 2.8, "r²SCAN_gap_with_the_coupling_eV": 2.69, "valence_top_at": "Γ", "conduction_bottom_at": "Γ", "valence_spin_splitting_meV": 0, "valence_spin_splitting_coefficient_α_eV_Å": 0.11, "conduction_spin_splitting_meV": 0, "conduction_spin_splitting_coefficient_α_eV_Å": "under 0.05"}, "structure": {"cell": {"a": 14.476, "b": 4.377, "c": 7.567, "beta": 100.3}, "sites": [["Mg", "2a", 0, 0, 0], ["Mg", "2a", 0.2345, 0, 0.7426], ["Mg", "2a", 0.4795, 0, 0.4596], ["Mg", "2a", 0.7451, 0, 0.2121], ["Te", "2a", 0.4294, 0, 0.7971], ["Te", "2a", 0.6741, 0, 0.5307], ["Se", "2a", 0.1814, 0, 0.0488], ["Se", "2a", 0.9257, 0, 0.2862]], "relaxed_in": "r²SCAN+rVV10", "starting_structure": "a calculated one from the Alexandria database"}, "ground_state": {"method": "r²SCAN+rVV10", "program": "dft", "energy_above_hull_meV_per_atom": 26, "magnetic_order": "none"}, "notes_on_the_results": {"notes": ["Without the coupling, neither edge is a threefold level that lies clear of the other bands, so no split-off energy is given.", "Spins at the valence edge: the band's two branches lie within 1 meV of each other. Near Γ they part by 2αk, with a linear coefficient α of 0.11 eV Å along [0 1 0] and next to nothing across it. The spins keep mostly to one axis, roughly along [1 0 −2]. Their component along it makes up 98% of their squared length, with each direction of k weighted by its splitting squared. By the same measure, Rashba's pattern makes up 38%.", "Spins at the conduction edge: the band's two branches lie within 1 meV of each other. Near Γ they have no splitting that is linear in k, or one with a coefficient under 0.05 eV Å."]}, "run_times": {"this_property": ["r²SCAN single point, 2 runs (8 atoms): 9 s (48 k-points) and 21 s (160 k-points) on 4 vCPUs (AMD EPYC).", "r²SCAN single point with band energies, 3 runs (8 atoms, 48 k-points): from 12 s (bands at 16 k-points) to 26 s (bands at 97 k-points) on 4 vCPUs (AMD EPYC), summing to 50 s.", "r²SCAN+SOC single point with band energies (8 atoms, 48 k-points, with a search for the band edges over many further k-points): 32 s on 16 vCPUs (AMD EPYC).", "Together these used 14 vCPU-minutes."]}}